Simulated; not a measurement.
{"material": "CaGe₂ on F-terminated diamond(111)", "family": "contacts to diamond", "design": {"semiconductor": "diamond", "face": "(111)", "contact": "CaGe2", "termination": "F"}, "name": "CaGe₂ on F-terminated diamond(111)", "semiconductor": "diamond", "semiconductor_face": "(111)", "contact": "CaGe2", "contact_structure": "CaSi₂ type", "contact_space_group": "R-3m", "spin": "none, so any magnetic order is left out", "terminating_element": "F", "segregated_element": null, "method": "Periodic cells of alternating semiconductor and contact, each with two interfaces and its own orientation of the contact, which takes the strain. The learned potential PET-MAD chose each cell's endings and arrangement. Our DFT code then relaxed all but the semiconductor's middle in r²SCAN (PAW, 480 eV). That build's own runs of the bulk crystals set its energies and levels against tables of the crystals' lattices, energies of formation and HSE06 band edges. Those tables and the comparison with measurements were made beforehand, with older builds of our DFT code. A barrier joins r²SCAN's Fermi level to the bulk's HSE06 band edges through the electrostatic potential in that middle, with spin–orbit coupling in the valence edge. It and the interface energy are means of the cell's two interfaces. The interface energy is against the bulk semiconductor and the strained contact, whose strain energy is the learned potential's, at the chemical potentials given, which are in the middle of any range that is left free, and against the pure element for any added atoms. That with no reservoir has each cell at the potentials that favour it least, of those that the two crystals allow. A relaxation has settled once its forces are under 0.12 eV/Å and the next step promises under 0.03 eV, or once they are under 0.35 eV/Å and two steps have gained under 0.03 eV.", "check_against_measurements": {"summary": "This method failed its comparison with measurements on such contacts. Against published hole barriers of 38 contacts on bare or terminated diamond, it was 0.62 eV off (root mean square), and 0.31 eV too high on average. The difference between two contacts or terminations was 0.66 eV off, which ties with the 0.67 eV of predicting none. Compounds and interface energies are unchecked. That comparison came before terminated faces were made to keep their order, and a rerun of most of those cases was no better. The calculated gap is 5.30 eV, against a measured 5.47 (as quoted by Baumann and Nemanich, Journal of Applied Physics 83, 2072, 1998). So these values are this method's, and aren't known to be a real contact's.", "properties": {}}, "notes": ["the interface energy includes the added atoms' binding, against their own gas or crystal, so it can be negative", "every interface is clean and at 0 K; the search lets the outer 3 to 4 Å of each crystal mix, which for a reactive metal can take up most or all of the contact, as that may be only 11 Å thick", "the search is short and can miss the lowest arrangement, and the barriers have no image lowering or band bending", "the k-mesh is shifted to leave out the zone's centre, so states at a band's very edge aren't sampled; a negative barrier means that the Fermi level lies in the band, and its size is rough", "VASP supplied the band edges' small steps from the k-mesh to the true extrema, and the spin–orbit shift", "each face has one terminating atom for each of its outer atoms, and the search favoured arrangements that keep that layer on it under the contact"], "electron_barrier_eV": 2.66, "hole_barrier_eV": 2.64, "hse06_band_gap_eV": 5.3, "interface_energy_J_per_m2": -6.85, "interface_energy_with_no_reservoir_J_per_m2": -6.65, "values_are": "means over the cells", "cells_without_a_result": 0, "barrier_standard_error_eV": 0.39, "barrier_standard_error_is": "from these cells' scatter", "chemical_potentials_against_the_elements_eV": {"C": 0.0, "Ca": -0.83, "Ge": -0.42}, "cells": [{"contact_face": "(0001)", "contact_strains_percent": [-3.8, -3.8], "area_angstrom2": 38.4, "formula": "C126Ca10F14Ge18", "electron_barrier_eV": 1.9, "hole_barrier_eV": 3.4, "interface_energy_J_per_m2": -6.58, "rough_electron_barriers_at_the_semiconductors_upper_and_lower_faces_from_the_field_in_its_middle_eV": [1.95, 1.84], "k_mesh": [6, 6, 1], "largest_force_eV_per_angstrom": 0.111, "relaxation_settled": true, "thickest_mixed_layer_angstrom": 0.0, "contact_atoms": 28, "contact_atoms_over_3.6_angstrom_from_the_semiconductors": 26, "structure_from_the_learned_potential": {"lattice_angstrom": [[-1.259, 6.541, 0.0], [-5.035, -4.361, 0.0], [2.073, 0.703, 38.889]], "species": ["Ge", "Ge", "Ge", "Ge", "Ge", "Ge", "Ca", "Ca", "F", "F", "F", "F", "F", "F", "F", "C", "C", "C", "C", "C", "C", "C", "C", "C", "C", "C", "C", "C", "C", "C", "C", "C", "C", "C", "C", "C", "C", "C", "C", "C", "C", "C", "C", "C", "C", "C", "C", "C", "C", "C", "C", "C", "C", "C", "C", "C", "C", "C", "C", "C", "C", "C", "C", "C", "C", "C", "C", "C", "C", "C", "C", "C", "C", "C", "C", "C", "C", "C", "C", "C", "C", "C", "C", "C", "C", "C", "C", "C", "C", "C", "C", "C", "C", "C", "C", "C", "C", "C", "C", "C", "C", "C", "C", "C", "C", "C", "C", "C", "C", "C", "C", "C", "C", "C", "C", "C", "C", "C", "C", "C", "C", "C", "C", "C", "C", "C", "C", "C", "C", "C", "C", "C", "C", "C", "C", "C", "C", "C", "C", "C", "C", "F", "F", "F", "F", "F", "F", "F", "Ca", "Ca", "Ge", "Ge", "Ge", "Ge", "Ge", "Ge", "Ca", "Ca", "Ca", "Ge", "Ge", "Ge", "Ge", "Ge", "Ge", "Ca", "Ca", "Ca"], "cartesian_positions_angstrom": [[-3.763, 2.195, -14.835], [-1.244, -0.71, -14.83], [-5.02, -1.438, -14.757], [-5.438, 0.737, -13.673], [-2.926, -2.165, -13.674], [-1.66, 1.477, -13.674], [-3.764, 2.196, -11.722], [-1.246, -0.706, -11.717], [-3.764, 0.717, -9.865], [-2.533, -1.462, -9.869], [-1.266, 0.769, -9.862], [-2.499, 2.944, -9.874], [-5.056, 2.906, -9.872], [-1.236, 5.095, -9.859], [-5.025, -1.447, -9.853], [-5.038, -1.448, -8.466], [-3.777, 0.73, -8.445], [-2.52, -1.442, -8.443], [-1.257, 0.736, -8.442], [-2.518, 2.918, -8.447], [-1.258, 5.095, -8.438], [-5.043, 2.914, -8.447], [-3.785, -0.722, -7.966], [-1.258, -0.718, -7.975], [-2.519, 1.46, -7.976], [-5.035, 1.461, -7.974], [-3.781, 3.642, -7.976], [-1.257, 3.64, -7.97], [-5.037, -2.895, -7.965], [-3.776, -0.722, -6.412], [-2.518, 1.458, -6.418], [-5.035, 1.457, -6.418], [-1.264, -0.723, -6.423], [-5.038, -2.907, -6.413], [-1.261, 3.636, -6.418], [-3.776, 3.638, -6.42], [-6.299, 2.18, -5.908], [-1.261, 2.183, -5.907], [-3.776, 2.185, -5.907], [-2.517, 0.006, -5.904], [-5.038, 0.004, -5.905], [-3.776, -2.179, -5.908], [-2.518, 4.367, -5.91], [-0.0, -0.001, -4.364], [-3.776, 2.182, -4.363], [-1.258, 2.182, -4.362], [-2.518, 0.0, -4.361], [-5.036, 0.003, -4.361], [-2.517, 4.363, -4.367], [-3.775, -2.179, -4.363], [-5.033, -1.451, -3.852], [-1.26, 5.088, -3.85], [-3.776, 0.73, -3.853], [-5.035, 2.907, -3.852], [-1.259, 0.728, -3.851], [-2.518, 2.911, -3.853], [-2.515, -1.453, -3.852], [-5.036, -1.454, -2.313], [-1.259, 5.088, -2.313], [-3.777, 0.727, -2.313], [-5.036, 2.907, -2.313], [-1.259, 0.727, -2.313], [-2.518, 2.907, -2.313], [-2.518, -1.454, -2.313], [-3.777, -0.727, -1.799], [-5.036, 1.454, -1.799], [-2.518, 1.454, -1.799], [-3.777, 3.634, -1.799], [-5.036, -2.907, -1.799], [-1.259, 3.634, -1.799], [-1.259, -0.727, -1.799], [-3.777, -0.727, -0.257], [-5.036, 1.454, -0.257], [-2.518, 1.454, -0.257], [-3.777, 3.634, -0.257], [-5.036, -2.907, -0.257], [-1.259, 3.634, -0.257], [-1.259, -0.727, -0.257], [-2.518, 0.0, 0.257], [-3.777, 2.18, 0.257], [-1.259, 2.18, 0.257], [-2.518, 4.361, 0.257], [-3.777, -2.18, 0.257], [-5.036, -0.0, 0.257], [-1.259, 6.541, 0.257], [-2.518, 0.0, 1.799], [-3.777, 2.18, 1.799], [-1.259, 2.18, 1.799], [-2.518, 4.361, 1.799], [-3.777, -2.18, 1.799], [-5.036, -0.0, 1.799], [-1.259, 6.541, 1.799], [-1.259, 0.727, 2.313], [-2.518, 2.907, 2.313], [-5.036, -1.454, 2.313], [-1.259, 5.088, 2.313], [-2.518, -1.454, 2.313], [-3.777, 0.727, 2.313], [-5.036, 2.907, 2.313], [-1.256, 0.73, 3.851], [-2.515, 2.907, 3.851], [-5.034, -1.452, 3.852], [-1.256, 5.091, 3.851], [-2.515, -1.454, 3.852], [-3.772, 0.729, 3.852], [-5.03, 2.908, 3.852], [-1.258, 3.637, 4.361], [-3.774, -0.726, 4.363], [-5.03, -2.906, 4.362], [-1.256, -0.724, 4.363], [-3.772, 3.633, 4.361], [-5.032, 1.455, 4.361], [-2.514, 1.456, 4.363], [-1.256, -0.722, 5.907], [-3.772, -0.725, 5.908], [-5.033, -2.902, 5.906], [-5.034, 1.459, 5.907], [-2.514, 1.457, 5.909], [-1.259, 3.637, 5.907], [-3.774, 3.639, 5.907], [-1.256, 2.185, 6.416], [-5.034, 0.002, 6.41], [-3.776, -2.18, 6.416], [-2.515, 0.002, 6.418], [0.001, 0.005, 6.415], [-3.774, 2.186, 6.413], [-2.517, 4.366, 6.416], [-1.256, 2.18, 7.967], [0.0, 0.006, 7.967], [-2.511, 0.002, 7.97], [-5.033, 0.004, 7.965], [-3.774, -2.174, 7.97], [-2.517, 4.364, 7.971], [-3.771, 2.184, 7.971], [-1.256, 5.09, 8.439], [-5.034, -1.45, 8.441], [-3.772, 0.728, 8.441], [-5.032, 2.909, 8.442], [-2.51, 2.909, 8.443], [-2.514, -1.451, 8.45], [-1.255, 0.73, 8.464], [-5.033, -1.469, 9.863], [-1.262, 5.105, 9.861], [-3.758, 0.745, 9.863], [-1.253, 0.734, 9.851], [-2.495, 2.906, 9.864], [-5.048, 2.895, 9.865], [-2.518, -1.43, 9.874], [-5.035, 0.006, 11.721], [-3.776, 3.634, 11.722], [-4.62, -2.188, 13.669], [-2.105, 5.093, 13.672], [-3.349, 1.453, 13.674], [-1.258, 0.728, 14.753], [-5.036, -0.002, 14.83], [-3.778, 3.633, 14.835], [-2.101, 5.096, 16.878], [-3.352, 1.451, 16.879], [-4.624, -2.183, 16.88], [-2.943, -0.73, 18.921], [-5.458, 2.178, 18.919], [-1.684, 2.907, 18.919], [-5.042, -0.002, 19.973], [-1.263, 0.726, 19.972], [-3.782, 3.63, 19.974], [-2.111, 5.087, 22.013], [-3.364, 1.443, 22.014], [-4.617, -2.179, 22.015]]}, "structure_relaxed_in_r2scan": {"lattice_angstrom": [[-1.259, 6.541, 0.0], [-5.035, -4.361, 0.0], [2.27, 0.492, 39.232]], "species": ["Ge", "Ge", "Ge", "Ge", "Ge", "Ge", "Ca", "Ca", "F", "F", "F", "F", "F", "F", "F", "C", "C", "C", "C", "C", "C", "C", "C", "C", "C", "C", "C", "C", "C", "C", "C", "C", "C", "C", "C", "C", "C", "C", "C", "C", "C", "C", "C", "C", "C", "C", "C", "C", "C", "C", "C", "C", "C", "C", "C", "C", "C", "C", "C", "C", "C", "C", "C", "C", "C", "C", "C", "C", "C", "C", "C", "C", "C", "C", "C", "C", "C", "C", "C", "C", "C", "C", "C", "C", "C", "C", "C", "C", "C", "C", "C", "C", "C", "C", "C", "C", "C", "C", "C", "C", "C", "C", "C", "C", "C", "C", "C", "C", "C", "C", "C", "C", "C", "C", "C", "C", "C", "C", "C", "C", "C", "C", "C", "C", "C", "C", "C", "C", "C", "C", "C", "C", "C", "C", "C", "C", "C", "C", "C", "C", "C", "F", "F", "F", "F", "F", "F", "F", "Ca", "Ca", "Ge", "Ge", "Ge", "Ge", "Ge", "Ge", "Ca", "Ca", "Ca", "Ge", "Ge", "Ge", "Ge", "Ge", "Ge", "Ca", "Ca", "Ca"], "cartesian_positions_angstrom": [[-3.975, 2.322, -15.0], [-1.39, -0.574, -14.978], [-5.186, -1.357, -14.865], [-5.568, 0.818, -13.852], [-3.032, -2.046, -13.86], [-1.918, 1.614, -13.862], [-4.198, 2.492, -11.551], [-1.344, -0.497, -11.85], [-3.781, 0.735, -9.864], [-2.538, -1.478, -9.87], [-1.291, 0.746, -9.825], [-2.523, 2.916, -9.859], [-6.134, 3.144, -11.754], [-1.256, 5.115, -9.869], [-5.031, -1.456, -9.848], [-5.036, -1.465, -8.478], [-3.786, 0.734, -8.451], [-2.523, -1.465, -8.453], [-1.256, 0.733, -8.438], [-2.529, 2.916, -8.447], [-1.253, 5.099, -8.459], [-5.03, 2.903, -8.525], [-3.78, -0.727, -7.982], [-1.261, -0.728, -7.976], [-2.522, 1.459, -7.967], [-5.036, 1.488, -7.986], [-3.808, 3.617, -7.983], [-1.259, 3.636, -7.983], [-5.006, -2.924, -7.989], [-3.778, -0.728, -6.425], [-2.522, 1.457, -6.417], [-5.037, 1.45, -6.424], [-1.258, -0.728, -6.42], [-5.038, -2.905, -6.427], [-1.259, 3.636, -6.424], [-3.774, 3.637, -6.422], [-6.293, 2.182, -5.912], [-1.258, 2.181, -5.91], [-3.78, 2.183, -5.91], [-2.519, -0.001, -5.912], [-5.036, 0.001, -5.91], [-3.777, -2.182, -5.912], [-2.519, 4.361, -5.908], [-0.001, 0.001, -4.368], [-3.778, 2.181, -4.368], [-1.26, 2.182, -4.367], [-2.518, 0.0, -4.368], [-5.036, -0.002, -4.367], [-2.516, 4.362, -4.367], [-3.777, -2.179, -4.369], [-5.035, -1.454, -3.853], [-1.259, 5.088, -3.854], [-3.777, 0.727, -3.855], [-5.036, 2.908, -3.855], [-1.259, 0.728, -3.855], [-2.519, 2.908, -3.853], [-2.518, -1.453, -3.855], [-5.036, -1.454, -2.313], [-1.259, 5.088, -2.313], [-3.777, 0.727, -2.313], [-5.036, 2.907, -2.313], [-1.259, 0.727, -2.313], [-2.518, 2.907, -2.313], [-2.518, -1.454, -2.313], [-3.777, -0.727, -1.799], [-5.036, 1.454, -1.799], [-2.518, 1.454, -1.799], [-3.777, 3.634, -1.799], [-5.036, -2.907, -1.799], [-1.259, 3.634, -1.799], [-1.259, -0.727, -1.799], [-3.777, -0.727, -0.257], [-5.036, 1.454, -0.257], [-2.518, 1.454, -0.257], [-3.777, 3.634, -0.257], [-5.036, -2.907, -0.257], [-1.259, 3.634, -0.257], [-1.259, -0.727, -0.257], [-2.518, 0.0, 0.257], [-3.777, 2.18, 0.257], [-1.259, 2.18, 0.257], [-2.518, 4.361, 0.257], [-3.777, -2.18, 0.257], [-5.036, 0.0, 0.257], [-1.259, 6.541, 0.257], [-2.518, 0.0, 1.799], [-3.777, 2.18, 1.799], [-1.259, 2.18, 1.799], [-2.518, 4.361, 1.799], [-3.777, -2.18, 1.799], [-5.036, 0.0, 1.799], [-1.259, 6.541, 1.799], [-1.259, 0.727, 2.313], [-2.518, 2.907, 2.313], [-5.036, -1.454, 2.313], [-1.259, 5.088, 2.313], [-2.518, -1.454, 2.313], [-3.777, 0.727, 2.313], [-5.036, 2.907, 2.313], [-1.261, 0.727, 3.854], [-2.518, 2.907, 3.856], [-5.036, -1.454, 3.855], [-1.26, 5.087, 3.853], [-2.519, -1.454, 3.855], [-3.778, 0.726, 3.855], [-5.036, 2.907, 3.854], [-1.259, 3.634, 4.368], [-3.778, -0.727, 4.369], [-5.035, -2.909, 4.367], [-1.26, -0.725, 4.366], [-3.777, 3.634, 4.369], [-5.039, 1.452, 4.366], [-2.519, 1.453, 4.369], [-1.261, -0.727, 5.909], [-3.778, -0.726, 5.913], [-5.039, -2.907, 5.909], [-5.038, 1.454, 5.907], [-2.521, 1.455, 5.913], [-1.263, 3.633, 5.912], [-3.775, 3.632, 5.911], [-1.26, 2.178, 6.427], [-5.038, 0.001, 6.421], [-3.776, -2.184, 6.418], [-2.518, 0.001, 6.425], [-0.003, -0.001, 6.423], [-3.783, 2.177, 6.423], [-2.519, 4.366, 6.424], [-1.294, 2.198, 7.99], [-0.004, -0.0, 7.982], [-2.518, 0.001, 7.983], [-5.038, 0.001, 7.978], [-3.777, -2.185, 7.97], [-2.521, 4.326, 7.985], [-3.749, 2.197, 7.984], [-1.27, 5.078, 8.457], [-5.044, -1.46, 8.442], [-3.775, 0.737, 8.457], [-5.028, 2.899, 8.447], [-2.528, 2.912, 8.519], [-2.511, -1.461, 8.452], [-1.263, 0.739, 8.478], [-5.013, -1.471, 9.831], [-1.271, 5.068, 9.866], [-3.764, 0.75, 9.872], [-1.268, 0.731, 9.848], [-1.522, 2.71, 11.735], [-5.037, 2.896, 9.859], [-2.515, -1.462, 9.864], [-5.04, -0.211, 11.855], [-3.468, 3.367, 11.623], [-4.478, -2.319, 13.878], [-2.081, 5.024, 13.88], [-3.361, 1.336, 13.89], [-1.2, 0.651, 14.913], [-4.997, -0.137, 15.014], [-3.672, 3.514, 15.035], [-2.052, 5.0, 17.048], [-3.298, 1.333, 17.044], [-4.576, -2.302, 17.047], [-2.909, -0.837, 19.13], [-5.419, 2.074, 19.126], [-1.65, 2.804, 19.12], [-5.014, -0.106, 20.152], [-1.229, 0.625, 20.146], [-3.747, 3.525, 20.155], [-2.096, 4.996, 22.23], [-3.339, 1.328, 22.225], [-4.592, -2.272, 22.224]]}}, {"contact_face": "(0001)", "contact_strains_percent": [-3.8, -3.8], "area_angstrom2": 38.4, "formula": "C126Ca10F14Ge18", "electron_barrier_eV": 2.87, "hole_barrier_eV": 2.43, "interface_energy_J_per_m2": -6.72, "rough_electron_barriers_at_the_semiconductors_upper_and_lower_faces_from_the_field_in_its_middle_eV": [3.66, 2.08], "k_mesh": [6, 6, 1], "largest_force_eV_per_angstrom": 0.315, "relaxation_settled": true, "thickest_mixed_layer_angstrom": 0.0, "contact_atoms": 28, "contact_atoms_over_3.6_angstrom_from_the_semiconductors": 25, "structure_from_the_learned_potential": {"lattice_angstrom": [[-1.259, 6.541, 0.0], [-5.035, -4.361, 0.0], [-2.122, -2.187, 38.885]], "species": ["Ge", "Ge", "Ge", "Ge", "Ge", "Ge", "Ca", "Ca", "F", "F", "F", "F", "F", "F", "F", "C", "C", "C", "C", "C", "C", "C", "C", "C", "C", "C", "C", "C", "C", "C", "C", "C", "C", "C", "C", "C", "C", "C", "C", "C", "C", "C", "C", "C", "C", "C", "C", "C", "C", "C", "C", "C", "C", "C", "C", "C", "C", "C", "C", "C", "C", "C", "C", "C", "C", "C", "C", "C", "C", "C", "C", "C", "C", "C", "C", "C", "C", "C", "C", "C", "C", "C", "C", "C", "C", "C", "C", "C", "C", "C", "C", "C", "C", "C", "C", "C", "C", "C", "C", "C", "C", "C", "C", "C", "C", "C", "C", "C", "C", "C", "C", "C", "C", "C", "C", "C", "C", "C", "C", "C", "C", "C", "C", "C", "C", "C", "C", "C", "C", "C", "C", "C", "C", "C", "C", "C", "C", "C", "C", "C", "C", "F", "F", "F", "F", "F", "F", "F", "Ca", "Ca", "Ge", "Ge", "Ge", "Ge", "Ge", "Ge", "Ca", "Ca", "Ca", "Ge", "Ge", "Ge", "Ge", "Ge", "Ge", "Ca", "Ca", "Ca"], "cartesian_positions_angstrom": [[-3.758, 3.641, -14.83], [-5.016, 0.007, -14.827], [-1.24, 0.736, -14.754], [-3.332, 1.46, -13.668], [-2.084, 5.1, -13.671], [-4.6, -2.18, -13.669], [-3.759, 3.642, -11.72], [-5.02, 0.009, -11.714], [-2.49, 2.902, -9.867], [-2.513, -1.426, -9.868], [-5.053, 2.899, -9.869], [-5.032, -1.474, -9.861], [-1.272, 5.102, -9.863], [-3.751, 0.739, -9.86], [-1.258, 0.734, -9.859], [-1.258, 0.729, -8.47], [-2.517, 2.911, -8.444], [-2.518, -1.448, -8.443], [-5.037, -1.449, -8.439], [-3.776, 0.733, -8.438], [-5.039, 2.913, -8.444], [-1.261, 5.094, -8.442], [-3.778, 3.638, -7.977], [-5.036, 1.459, -7.972], [-3.776, -0.723, -7.97], [-1.26, 3.641, -7.971], [-5.041, -2.904, -7.969], [-1.26, -0.719, -7.967], [-2.511, 1.455, -7.972], [-3.776, 3.632, -6.415], [-5.036, 1.456, -6.417], [-3.776, -0.726, -6.414], [-5.034, -2.903, -6.415], [-1.256, -0.729, -6.413], [-1.258, 3.634, -6.417], [-2.52, 1.456, -6.419], [-5.036, 0.002, -5.909], [-1.261, 2.181, -5.908], [-3.774, -2.18, -5.905], [-2.515, 0.001, -5.908], [-5.033, -4.357, -5.906], [-2.516, 4.358, -5.906], [-3.777, 2.18, -5.901], [-1.26, 2.181, -4.366], [-5.033, 0.0, -4.366], [-3.778, -2.177, -4.362], [-2.516, -0.001, -4.366], [-6.294, 2.181, -4.364], [-2.517, 4.363, -4.363], [-3.777, 2.18, -4.359], [-5.038, -1.452, -3.854], [-1.256, 5.088, -3.854], [-3.774, 0.725, -3.853], [-5.035, 2.909, -3.853], [-1.259, 0.728, -3.853], [-2.517, 2.91, -3.853], [-2.517, -1.453, -3.852], [-5.036, -1.454, -2.313], [-1.259, 5.088, -2.313], [-3.777, 0.727, -2.313], [-5.036, 2.907, -2.313], [-1.259, 0.727, -2.313], [-2.518, 2.907, -2.313], [-2.518, -1.454, -2.313], [-3.777, -0.727, -1.799], [-5.036, 1.454, -1.799], [-2.518, 1.454, -1.799], [-3.777, 3.634, -1.799], [-5.036, -2.907, -1.799], [-1.259, 3.634, -1.799], [-1.259, -0.727, -1.799], [-3.777, -0.727, -0.257], [-5.036, 1.454, -0.257], [-2.518, 1.454, -0.257], [-3.777, 3.634, -0.257], [-5.036, -2.907, -0.257], [-1.259, 3.634, -0.257], [-1.259, -0.727, -0.257], [-2.518, 0.0, 0.257], [-3.777, 2.18, 0.257], [-1.259, 2.18, 0.257], [-2.518, 4.361, 0.257], [-3.777, -2.18, 0.257], [-5.036, -0.0, 0.257], [-1.259, 6.541, 0.257], [-2.518, 0.0, 1.799], [-3.777, 2.18, 1.799], [-1.259, 2.18, 1.799], [-2.518, 4.361, 1.799], [-3.777, -2.18, 1.799], [-5.036, -0.0, 1.799], [-1.259, 6.541, 1.799], [-1.259, 0.727, 2.313], [-2.518, 2.907, 2.313], [-5.036, -1.454, 2.313], [-1.259, 5.088, 2.313], [-2.518, -1.454, 2.313], [-3.777, 0.727, 2.313], [-5.036, 2.907, 2.313], [-1.26, 0.726, 3.852], [-2.516, 2.909, 3.854], [-5.038, -1.452, 3.854], [-1.259, 5.091, 3.854], [-2.521, -1.456, 3.853], [-3.777, 0.727, 3.855], [-5.034, 2.909, 3.851], [-5.035, -2.908, 4.359], [-1.262, -0.728, 4.364], [-1.259, 3.637, 4.366], [-5.035, 1.457, 4.363], [-2.517, 1.454, 4.363], [-3.775, 3.633, 4.363], [-3.778, -0.728, 4.363], [-1.26, 3.64, 5.908], [-5.039, 1.457, 5.905], [-3.78, -0.726, 5.906], [-5.038, -2.902, 5.903], [-1.261, -0.728, 5.908], [-2.521, 1.455, 5.906], [-3.78, 3.637, 5.907], [-2.52, 4.36, 6.421], [-5.037, 0.004, 6.413], [-2.518, -0.0, 6.414], [-6.297, 2.185, 6.412], [-3.78, -2.18, 6.417], [-3.778, 2.182, 6.415], [-1.262, 2.184, 6.411], [-2.522, 0.0, 7.968], [-5.036, 0.007, 7.964], [-3.776, 2.18, 7.97], [-3.783, -2.178, 7.972], [-2.519, 4.365, 7.982], [-6.297, 2.184, 7.969], [-1.26, 2.181, 7.968], [-5.041, -1.445, 8.442], [-5.035, 2.91, 8.441], [-1.264, 0.727, 8.441], [-2.524, -1.452, 8.446], [-1.258, 5.093, 8.447], [-2.516, 2.91, 8.446], [-3.778, 0.728, 8.461], [-3.777, 0.728, 9.849], [-5.048, -1.423, 9.863], [-1.27, 0.713, 9.86], [-5.014, 2.902, 9.863], [-2.539, -1.442, 9.869], [-1.249, 5.106, 9.87], [-2.515, 2.896, 9.869], [-5.04, -2.899, 11.716], [-2.527, 4.371, 11.727], [-5.458, -0.713, 13.671], [-1.69, 0.007, 13.671], [-4.197, 2.908, 13.672], [-3.782, 0.733, 14.753], [-5.04, -2.901, 14.829], [-2.524, 4.367, 14.836], [-1.691, 0.011, 16.877], [-5.455, -0.715, 16.876], [-4.202, 2.908, 16.877], [-3.361, -1.448, 18.917], [-2.102, 2.189, 18.915], [-5.881, 1.461, 18.915], [-5.042, -2.902, 19.971], [-3.782, 0.735, 19.969], [-2.522, 4.367, 19.971], [-1.688, 0.002, 22.013], [-5.453, -0.723, 22.013], [-4.202, 2.921, 22.013]]}, "structure_relaxed_in_r2scan": {"lattice_angstrom": [[-1.259, 6.541, 0.0], [-5.035, -4.361, 0.0], [-1.991, -1.889, 39.299]], "species": ["Ge", "Ge", "Ge", "Ge", "Ge", "Ge", "Ca", "Ca", "F", "F", "F", "F", "F", "F", "F", "C", "C", "C", "C", "C", "C", "C", "C", "C", "C", "C", "C", "C", "C", "C", "C", "C", "C", "C", "C", "C", "C", "C", "C", "C", "C", "C", "C", "C", "C", "C", "C", "C", "C", "C", "C", "C", "C", "C", "C", "C", "C", "C", "C", "C", "C", "C", "C", "C", "C", "C", "C", "C", "C", "C", "C", "C", "C", "C", "C", "C", "C", "C", "C", "C", "C", "C", "C", "C", "C", "C", "C", "C", "C", "C", "C", "C", "C", "C", "C", "C", "C", "C", "C", "C", "C", "C", "C", "C", "C", "C", "C", "C", "C", "C", "C", "C", "C", "C", "C", "C", "C", "C", "C", "C", "C", "C", "C", "C", "C", "C", "C", "C", "C", "C", "C", "C", "C", "C", "C", "C", "C", "C", "C", "C", "C", "F", "F", "F", "F", "F", "F", "F", "Ca", "Ca", "Ge", "Ge", "Ge", "Ge", "Ge", "Ge", "Ca", "Ca", "Ca", "Ge", "Ge", "Ge", "Ge", "Ge", "Ge", "Ca", "Ca", "Ca"], "cartesian_positions_angstrom": [[-4.113, 3.415, -15.011], [-5.338, -0.161, -14.984], [-1.531, 0.518, -14.877], [-3.634, 1.292, -13.83], [-2.515, 4.838, -13.833], [-4.926, -2.316, -13.83], [-4.426, 3.325, -11.4], [-5.414, -0.046, -11.858], [-2.527, 2.922, -9.87], [-2.518, -1.445, -9.866], [-5.913, 1.978, -11.81], [-5.018, -1.473, -9.879], [-1.287, 5.088, -9.825], [-3.793, 0.752, -9.876], [-1.244, 0.713, -9.848], [-1.248, 0.729, -8.475], [-2.527, 2.914, -8.449], [-2.518, -1.46, -8.452], [-5.032, -1.466, -8.451], [-3.785, 0.735, -8.461], [-5.028, 2.913, -8.538], [-1.255, 5.091, -8.437], [-3.804, 3.621, -7.983], [-5.033, 1.488, -7.99], [-3.778, -0.727, -7.983], [-1.257, 3.631, -7.975], [-5.005, -2.923, -7.992], [-1.259, -0.727, -7.97], [-2.514, 1.457, -7.982], [-3.77, 3.636, -6.425], [-5.033, 1.455, -6.428], [-3.778, -0.724, -6.422], [-5.034, -2.904, -6.43], [-1.257, -0.725, -6.42], [-1.255, 3.63, -6.418], [-2.519, 1.454, -6.423], [-5.034, 0.004, -5.909], [-1.255, 2.178, -5.91], [-3.772, -2.181, -5.915], [-2.516, 0.0, -5.913], [-5.031, -4.357, -5.913], [-2.515, 4.361, -5.908], [-3.776, 2.182, -5.908], [-1.259, 2.178, -4.368], [-5.034, 0.001, -4.367], [-3.777, -2.178, -4.371], [-2.519, 0.001, -4.37], [-6.292, 2.182, -4.37], [-2.515, 4.364, -4.368], [-3.773, 2.182, -4.366], [-5.035, -1.452, -3.854], [-1.257, 5.089, -3.853], [-3.775, 0.728, -3.853], [-5.032, 2.909, -3.855], [-1.258, 0.724, -3.854], [-2.513, 2.91, -3.853], [-2.517, -1.453, -3.854], [-5.036, -1.454, -2.313], [-1.259, 5.088, -2.313], [-3.777, 0.727, -2.313], [-5.036, 2.907, -2.313], [-1.259, 0.727, -2.313], [-2.518, 2.907, -2.313], [-2.518, -1.454, -2.313], [-3.777, -0.727, -1.799], [-5.036, 1.454, -1.799], [-2.518, 1.454, -1.799], [-3.777, 3.634, -1.799], [-5.036, -2.907, -1.799], [-1.259, 3.634, -1.799], [-1.259, -0.727, -1.799], [-3.777, -0.727, -0.257], [-5.036, 1.454, -0.257], [-2.518, 1.454, -0.257], [-3.777, 3.634, -0.257], [-5.036, -2.907, -0.257], [-1.259, 3.634, -0.257], [-1.259, -0.727, -0.257], [-2.518, 0.0, 0.257], [-3.777, 2.18, 0.257], [-1.259, 2.18, 0.257], [-2.518, 4.361, 0.257], [-3.777, -2.18, 0.257], [-5.036, 0.0, 0.257], [-1.259, 6.541, 0.257], [-2.518, 0.0, 1.799], [-3.777, 2.18, 1.799], [-1.259, 2.18, 1.799], [-2.518, 4.361, 1.799], [-3.777, -2.18, 1.799], [-5.036, 0.0, 1.799], [-1.259, 6.541, 1.799], [-1.259, 0.727, 2.313], [-2.518, 2.907, 2.313], [-5.036, -1.454, 2.313], [-1.259, 5.088, 2.313], [-2.518, -1.454, 2.313], [-3.777, 0.727, 2.313], [-5.036, 2.907, 2.313], [-1.258, 0.726, 3.853], [-2.517, 2.905, 3.853], [-5.036, -1.455, 3.853], [-1.258, 5.087, 3.854], [-2.517, -1.455, 3.855], [-3.777, 0.727, 3.854], [-5.034, 2.907, 3.856], [-5.035, -2.908, 4.368], [-1.258, -0.728, 4.367], [-1.257, 3.632, 4.366], [-5.035, 1.454, 4.369], [-2.516, 1.452, 4.366], [-3.774, 3.632, 4.368], [-3.777, -0.726, 4.366], [-1.257, 3.632, 5.909], [-5.033, 1.454, 5.915], [-3.773, -0.726, 5.91], [-5.033, -2.908, 5.911], [-1.258, -0.731, 5.908], [-2.516, 1.45, 5.908], [-3.777, 3.632, 5.913], [-2.514, 4.356, 6.42], [-5.033, -0.001, 6.423], [-2.514, -0.0, 6.422], [-6.297, 2.178, 6.416], [-3.775, -2.177, 6.422], [-3.77, 2.178, 6.424], [-1.26, 2.176, 6.421], [-2.512, -0.033, 7.984], [-5.026, -0.0, 7.98], [-3.8, 2.19, 7.996], [-3.753, -2.192, 7.994], [-2.532, 4.37, 7.98], [-6.269, 2.191, 7.984], [-1.258, 2.174, 7.987], [-5.02, -1.464, 8.436], [-5.038, 2.916, 8.476], [-1.258, 0.709, 8.433], [-2.511, -1.463, 8.512], [-1.255, 5.089, 8.44], [-2.527, 2.909, 8.445], [-3.76, 0.726, 8.469], [-3.762, 0.713, 9.854], [-5.03, -1.448, 9.844], [-1.274, 0.688, 9.892], [-4.335, 2.986, 12.236], [-3.829, -1.141, 11.962], [-1.25, 5.092, 9.871], [-2.532, 2.924, 9.878], [-5.161, -2.748, 11.739], [-3.313, 4.848, 11.034], [-5.777, -0.633, 13.906], [-1.831, 0.051, 13.824], [-4.373, 2.963, 14.219], [-3.956, 0.698, 14.903], [-5.274, -2.81, 15.026], [-2.718, 4.498, 15.096], [-1.896, 0.119, 17.066], [-5.638, -0.628, 17.089], [-4.396, 3.004, 17.258], [-3.556, -1.33, 19.199], [-2.278, 2.278, 19.19], [-6.101, 1.535, 19.179], [-5.226, -2.816, 20.215], [-3.988, 0.847, 20.219], [-2.727, 4.453, 20.229], [-1.9, 0.093, 22.285], [-5.636, -0.635, 22.285], [-4.404, 3.022, 22.299]]}}, {"contact_face": "(0001)", "contact_strains_percent": [-5.6, -5.6], "area_angstrom2": 49.4, "formula": "C180Ca14F18Ge24", "electron_barrier_eV": 3.21, "hole_barrier_eV": 2.09, "interface_energy_J_per_m2": -7.26, "k_mesh": [4, 4, 1], "largest_force_eV_per_angstrom": 0.19, "relaxation_settled": true, "thickest_mixed_layer_angstrom": 0.0, "contact_atoms": 38, "contact_atoms_over_3.6_angstrom_from_the_semiconductors": 38, "structure_from_the_learned_potential": {"lattice_angstrom": [[7.553, 0.0, 0.0], [-3.777, 6.541, 0.0], [-0.026, 2.892, 41.257]], "species": ["Ge", "Ge", "Ge", "Ge", "Ge", "Ge", "Ge", "Ge", "Ca", "Ca", "Ca", "F", "F", "F", "F", "F", "F", "F", "F", "F", "C", "C", "C", "C", "C", "C", "C", "C", "C", "C", "C", "C", "C", "C", "C", "C", "C", "C", "C", "C", "C", "C", "C", "C", "C", "C", "C", "C", "C", "C", "C", "C", "C", "C", "C", "C", "C", "C", "C", "C", "C", "C", "C", "C", "C", "C", "C", "C", "C", "C", "C", "C", "C", "C", "C", "C", "C", "C", "C", "C", "C", "C", "C", "C", "C", "C", "C", "C", "C", "C", "C", "C", "C", "C", "C", "C", "C", "C", "C", "C", "C", "C", "C", "C", "C", "C", "C", "C", "C", "C", "C", "C", "C", "C", "C", "C", "C", "C", "C", "C", "C", "C", "C", "C", "C", "C", "C", "C", "C", "C", "C", "C", "C", "C", "C", "C", "C", "C", "C", "C", "C", "C", "C", "C", "C", "C", "C", "C", "C", "C", "C", "C", "C", "C", "C", "C", "C", "C", "C", "C", "C", "C", "C", "C", "C", "C", "C", "C", "C", "C", "C", "C", "C", "C", "C", "C", "C", "C", "C", "C", "C", "C", "C", "C", "C", "C", "C", "C", "C", "C", "C", "C", "C", "C", "C", "C", "C", "C", "C", "C", "F", "F", "F", "F", "F", "F", "F", "F", "F", "Ca", "Ca", "Ca", "Ge", "Ge", "Ge", "Ge", "Ge", "Ge", "Ge", "Ge", "Ca", "Ca", "Ca", "Ca", "Ge", "Ge", "Ge", "Ge", "Ge", "Ge", "Ge", "Ge", "Ca", "Ca", "Ca", "Ca"], "cartesian_positions_angstrom": [[0.02, 6.508, -16.961], [1.889, 3.269, -16.963], [-1.849, 3.269, -16.961], [-3.756, 6.528, -16.904], [3.798, 2.169, -15.84], [-1.882, 5.447, -15.774], [1.924, 5.448, -15.775], [0.021, 2.15, -15.776], [-1.864, 3.262, -13.841], [0.018, 6.527, -13.841], [1.905, 3.259, -13.843], [0.014, 4.366, -11.949], [3.777, 2.188, -11.936], [2.5, 0.008, -11.913], [5.067, 0.006, -11.909], [2.539, 4.377, -11.917], [1.251, 2.146, -11.914], [-1.232, 2.146, -11.914], [-2.524, 4.38, -11.915], [-0.002, -0.007, -11.9], [0.0, 4.369, -10.498], [0.001, -0.0, -10.508], [3.776, 2.188, -10.495], [-1.26, 6.552, -10.495], [5.039, 0.01, -10.488], [2.521, 4.366, -10.495], [1.26, 2.183, -10.494], [-1.257, 2.177, -10.494], [5.032, 4.367, -10.493], [-0.001, 2.911, -10.028], [1.264, 5.093, -10.032], [5.04, 2.91, -10.028], [2.516, 2.913, -10.026], [3.777, 0.735, -10.024], [-1.263, 5.095, -10.03], [3.776, 5.091, -10.013], [1.255, 0.729, -10.014], [6.302, 0.729, -10.008], [1.265, 5.084, -8.469], [0.001, 2.905, -8.463], [2.518, 2.906, -8.463], [5.034, 2.904, -8.465], [3.777, 0.731, -8.462], [-1.262, 5.088, -8.464], [6.294, 0.729, -8.456], [1.258, 0.726, -8.457], [3.778, 5.084, -8.458], [-1.258, 3.633, -7.96], [0.005, 5.811, -7.962], [1.26, 3.635, -7.952], [2.518, 1.452, -7.952], [2.522, 5.814, -7.953], [3.779, 3.632, -7.952], [5.038, 1.454, -7.95], [-2.521, 5.813, -7.951], [0.001, 1.451, -7.949], [1.263, 3.632, -6.415], [2.519, 1.456, -6.413], [0.0, 5.82, -6.415], [2.512, 5.816, -6.41], [3.774, 3.63, -6.412], [-1.26, 3.635, -6.421], [5.031, 1.456, -6.411], [-2.518, 5.817, -6.413], [0.0, 1.461, -6.414], [1.256, 6.548, -5.9], [5.032, 4.361, -5.905], [2.519, 4.362, -5.901], [6.294, 2.181, -5.907], [0.002, 4.36, -5.908], [-0.001, 0.006, -5.9], [2.516, 0.003, -5.904], [3.774, 2.18, -5.902], [1.259, 2.179, -5.9], [5.036, -0.001, -4.363], [2.521, 4.356, -4.362], [-2.522, 4.361, -4.36], [2.515, 0.002, -4.365], [-0.0, 4.36, -4.366], [-1.262, 2.178, -4.367], [1.256, 2.182, -4.361], [3.779, 2.178, -4.363], [-3.776, 6.544, -4.357], [5.036, 2.905, -3.851], [3.774, 5.091, -3.851], [6.293, 0.726, -3.852], [-0.005, 2.907, -3.85], [-1.259, 5.089, -3.85], [1.259, 0.729, -3.847], [2.52, 2.903, -3.846], [1.262, 5.087, -3.854], [3.776, 0.724, -3.854], [5.036, 2.907, -2.313], [3.777, 5.088, -2.313], [6.294, 0.727, -2.313], [0.0, 2.907, -2.313], [-1.259, 5.088, -2.313], [1.259, 0.727, -2.313], [2.518, 2.907, -2.313], [1.259, 5.088, -2.313], [3.777, 0.727, -2.313], [-1.259, 3.634, -1.799], [-2.518, 5.814, -1.799], [0.0, 1.454, -1.799], [1.259, 3.634, -1.799], [0.0, 5.814, -1.799], [2.518, 1.454, -1.799], [3.777, 3.634, -1.799], [2.518, 5.814, -1.799], [5.036, 1.454, -1.799], [-1.259, 3.634, -0.257], [-2.518, 5.814, -0.257], [0.0, 1.454, -0.257], [1.259, 3.634, -0.257], [0.0, 5.814, -0.257], [2.518, 1.454, -0.257], [3.777, 3.634, -0.257], [2.518, 5.814, -0.257], [5.036, 1.454, -0.257], [0.0, 4.361, 0.257], [-1.259, 6.541, 0.257], [1.259, 2.18, 0.257], [2.518, 4.361, 0.257], [1.259, 6.541, 0.257], [3.777, 2.18, 0.257], [5.036, 4.361, 0.257], [0.0, 0.0, 0.257], [-1.259, 2.18, 0.257], [0.0, 4.361, 1.799], [-1.259, 6.541, 1.799], [1.259, 2.18, 1.799], [2.518, 4.361, 1.799], [1.259, 6.541, 1.799], [3.777, 2.18, 1.799], [5.036, 4.361, 1.799], [0.0, 0.0, 1.799], [-1.259, 2.18, 1.799], [1.259, 5.088, 2.313], [3.777, 0.727, 2.313], [2.518, 2.907, 2.313], [3.777, 5.088, 2.313], [6.294, 0.727, 2.313], [5.036, 2.907, 2.313], [-1.259, 5.088, 2.313], [1.259, 0.727, 2.313], [0.0, 2.907, 2.313], [1.262, 5.087, 3.852], [3.78, 0.723, 3.85], [2.518, 2.909, 3.851], [3.78, 5.088, 3.85], [6.293, 0.725, 3.852], [5.038, 2.908, 3.853], [-1.255, 5.088, 3.849], [1.262, 0.73, 3.849], [0.0, 2.909, 3.852], [1.259, 3.634, 4.363], [2.521, 5.813, 4.36], [-2.514, 5.815, 4.356], [0.003, 5.812, 4.362], [3.779, 3.635, 4.361], [0.001, 1.454, 4.359], [2.523, 1.454, 4.36], [5.036, 1.453, 4.362], [-1.257, 3.637, 4.363], [2.517, 5.811, 5.903], [-2.52, 5.818, 5.9], [1.257, 3.63, 5.905], [3.775, 3.634, 5.905], [0.0, 5.812, 5.905], [2.517, 1.456, 5.902], [-0.006, 1.453, 5.903], [5.035, 1.453, 5.904], [-1.262, 3.632, 5.907], [1.255, 2.178, 6.412], [2.515, 4.358, 6.418], [0.0, 4.357, 6.413], [5.036, -0.001, 6.411], [-3.78, 6.541, 6.416], [3.776, 2.18, 6.409], [2.518, 0.002, 6.407], [-1.26, 2.18, 6.414], [-2.52, 4.364, 6.412], [2.524, 0.002, 7.959], [1.257, 6.545, 7.962], [3.781, 2.177, 7.96], [1.259, 2.181, 7.974], [0.006, 4.358, 7.975], [2.523, 4.362, 7.976], [-3.776, 6.544, 7.977], [-2.515, 4.365, 7.972], [-1.261, 2.181, 7.974], [1.266, 0.725, 8.44], [2.524, 2.905, 8.438], [5.033, 2.91, 8.438], [6.29, 0.727, 8.444], [1.262, 5.093, 8.44], [-1.253, 5.092, 8.438], [3.781, 5.09, 8.452], [-0.001, 2.905, 8.453], [3.777, 0.728, 8.456], [3.776, 0.727, 9.842], [1.285, 0.724, 9.856], [2.527, 2.876, 9.854], [-1.234, 5.107, 9.855], [1.25, 5.108, 9.855], [6.26, 0.729, 9.862], [5.004, 2.896, 9.854], [3.776, 5.092, 9.886], [-0.001, 2.906, 9.897], [1.879, 3.978, 11.793], [-1.879, 3.98, 11.791], [-0.002, 0.71, 11.793], [1.902, 1.785, 13.728], [-0.001, 5.086, 13.728], [5.648, 1.788, 13.726], [3.775, 5.064, 13.787], [3.777, 0.709, 14.857], [-0.001, 0.725, 14.914], [1.871, 3.965, 14.913], [-1.869, 3.966, 14.914], [3.775, 5.068, 17.007], [5.658, 1.794, 16.992], [-0.0, 5.076, 16.991], [1.894, 1.793, 16.992], [1.882, 6.158, 19.07], [3.774, 2.88, 19.071], [-1.887, 6.158, 19.07], [-0.002, 2.886, 19.055], [3.774, 0.703, 20.16], [1.882, 3.973, 20.144], [-0.002, 0.708, 20.143], [-1.888, 3.973, 20.143], [1.878, 1.797, 22.223], [-0.005, 5.055, 22.224], [5.667, 1.798, 22.224], [3.772, 5.065, 22.207]]}, "structure_relaxed_in_r2scan": {"lattice_angstrom": [[7.553, 0.0, 0.0], [-3.777, 6.541, 0.0], [-0.084, 2.94, 42.114]], "species": ["Ge", "Ge", "Ge", "Ge", "Ge", "Ge", "Ge", "Ge", "Ca", "Ca", "Ca", "F", "F", "F", "F", "F", "F", "F", "F", "F", "C", "C", "C", "C", "C", "C", "C", "C", "C", "C", "C", "C", "C", "C", "C", "C", "C", "C", "C", "C", "C", "C", "C", "C", "C", "C", "C", "C", "C", "C", "C", "C", "C", "C", "C", "C", "C", "C", "C", "C", "C", "C", "C", "C", "C", "C", "C", "C", "C", "C", "C", "C", "C", "C", "C", "C", "C", "C", "C", "C", "C", "C", "C", "C", "C", "C", "C", "C", "C", "C", "C", "C", "C", "C", "C", "C", "C", "C", "C", "C", "C", "C", "C", "C", "C", "C", "C", "C", "C", "C", "C", "C", "C", "C", "C", "C", "C", "C", "C", "C", "C", "C", "C", "C", "C", "C", "C", "C", "C", "C", "C", "C", "C", "C", "C", "C", "C", "C", "C", "C", "C", "C", "C", "C", "C", "C", "C", "C", "C", "C", "C", "C", "C", "C", "C", "C", "C", "C", "C", "C", "C", "C", "C", "C", "C", "C", "C", "C", "C", "C", "C", "C", "C", "C", "C", "C", "C", "C", "C", "C", "C", "C", "C", "C", "C", "C", "C", "C", "C", "C", "C", "C", "C", "C", "C", "C", "C", "C", "C", "C", "F", "F", "F", "F", "F", "F", "F", "F", "F", "Ca", "Ca", "Ca", "Ge", "Ge", "Ge", "Ge", "Ge", "Ge", "Ge", "Ge", "Ca", "Ca", "Ca", "Ca", "Ge", "Ge", "Ge", "Ge", "Ge", "Ge", "Ge", "Ge", "Ca", "Ca", "Ca", "Ca"], "cartesian_positions_angstrom": [[0.04, 6.47, -17.374], [1.862, 3.288, -17.38], [-1.805, 3.273, -17.374], [-3.737, 6.52, -17.424], [3.749, 2.197, -16.328], [-1.96, 5.493, -16.154], [1.939, 5.507, -16.148], [-0.02, 2.111, -16.15], [-1.89, 3.267, -13.926], [0.0, 6.548, -13.925], [1.902, 3.264, -13.931], [0.005, 4.358, -13.671], [3.788, 2.181, -13.356], [2.514, 0.0, -11.934], [5.031, 0.002, -11.932], [2.514, 4.355, -11.93], [1.26, 2.179, -11.932], [-1.261, 2.183, -11.933], [-2.514, 4.36, -11.933], [0.01, 0.01, -11.918], [-0.0, 4.361, -10.534], [0.0, 0.001, -10.531], [3.779, 2.184, -10.504], [-1.247, 6.535, -10.51], [5.026, -0.002, -10.509], [2.51, 4.355, -10.506], [1.259, 2.19, -10.508], [-1.259, 2.189, -10.509], [5.043, 4.355, -10.509], [-0.0, 2.937, -10.048], [1.232, 5.075, -10.048], [5.018, 2.896, -10.042], [2.538, 2.894, -10.045], [3.776, 0.754, -10.045], [-1.234, 5.072, -10.048], [3.777, 5.086, -10.042], [1.263, 0.726, -10.047], [6.292, 0.728, -10.043], [1.262, 5.091, -8.477], [0.0, 2.902, -8.478], [2.508, 2.912, -8.477], [5.043, 2.912, -8.473], [3.776, 0.718, -8.477], [-1.264, 5.091, -8.477], [6.293, 0.728, -8.481], [1.258, 0.727, -8.485], [3.776, 5.087, -8.48], [-1.256, 3.636, -7.965], [-0.002, 5.813, -7.965], [1.256, 3.636, -7.965], [2.517, 1.454, -7.974], [2.517, 5.815, -7.969], [3.774, 3.632, -7.97], [5.033, 1.454, -7.97], [-2.518, 5.815, -7.969], [-0.001, 1.453, -7.968], [1.256, 3.636, -6.423], [2.518, 1.454, -6.428], [0.001, 5.814, -6.422], [2.52, 5.815, -6.425], [3.775, 3.636, -6.424], [-1.255, 3.635, -6.422], [5.034, 1.452, -6.425], [-2.522, 5.814, -6.424], [-0.002, 1.452, -6.424], [1.26, 6.541, -5.909], [5.036, 4.36, -5.912], [2.516, 4.362, -5.908], [6.293, 2.18, -5.911], [0.0, 4.363, -5.907], [-0.001, 0.0, -5.907], [2.516, 0.0, -5.915], [3.776, 2.181, -5.913], [1.258, 2.18, -5.914], [5.035, 0.003, -4.366], [2.519, 4.361, -4.365], [-2.518, 4.363, -4.369], [2.516, 0.001, -4.372], [-0.002, 4.362, -4.368], [-1.259, 2.181, -4.368], [1.258, 2.18, -4.371], [3.777, 2.182, -4.37], [-3.775, 6.543, -4.366], [5.036, 2.909, -3.856], [3.777, 5.09, -3.854], [6.295, 0.728, -3.854], [0.0, 2.908, -3.854], [-1.26, 5.09, -3.854], [1.259, 0.728, -3.853], [2.516, 2.906, -3.855], [1.258, 5.088, -3.855], [3.773, 0.728, -3.856], [5.036, 2.907, -2.313], [3.777, 5.088, -2.313], [6.294, 0.727, -2.313], [0.0, 2.907, -2.313], [-1.259, 5.088, -2.313], [1.259, 0.727, -2.313], [2.518, 2.907, -2.313], [1.259, 5.088, -2.313], [3.777, 0.727, -2.313], [-1.259, 3.634, -1.799], [-2.518, 5.814, -1.799], [0.0, 1.454, -1.799], [1.259, 3.634, -1.799], [0.0, 5.814, -1.799], [2.518, 1.454, -1.799], [3.777, 3.634, -1.799], [2.518, 5.814, -1.799], [5.036, 1.454, -1.799], [-1.259, 3.634, -0.257], [-2.518, 5.814, -0.257], [0.0, 1.454, -0.257], [1.259, 3.634, -0.257], [0.0, 5.814, -0.257], [2.518, 1.454, -0.257], [3.777, 3.634, -0.257], [2.518, 5.814, -0.257], [5.036, 1.454, -0.257], [0.0, 4.361, 0.257], [-1.259, 6.541, 0.257], [1.259, 2.18, 0.257], [2.518, 4.361, 0.257], [1.259, 6.541, 0.257], [3.777, 2.18, 0.257], [5.036, 4.361, 0.257], [0.0, 0.0, 0.257], [-1.259, 2.18, 0.257], [0.0, 4.361, 1.799], [-1.259, 6.541, 1.799], [1.259, 2.18, 1.799], [2.518, 4.361, 1.799], [1.259, 6.541, 1.799], [3.777, 2.18, 1.799], [5.036, 4.361, 1.799], [0.0, 0.0, 1.799], [-1.259, 2.18, 1.799], [1.259, 5.088, 2.313], [3.777, 0.727, 2.313], [2.518, 2.907, 2.313], [3.777, 5.088, 2.313], [6.294, 0.727, 2.313], [5.036, 2.907, 2.313], [-1.259, 5.088, 2.313], [1.259, 0.727, 2.313], [0.0, 2.907, 2.313], [1.258, 5.086, 3.856], [3.777, 0.727, 3.853], [2.516, 2.906, 3.855], [3.777, 5.085, 3.858], [6.295, 0.726, 3.855], [5.037, 2.906, 3.855], [-1.258, 5.085, 3.856], [1.258, 0.726, 3.855], [0.002, 2.907, 3.851], [1.258, 3.632, 4.369], [2.518, 5.814, 4.369], [-2.517, 5.814, 4.369], [-0.0, 5.816, 4.37], [3.776, 3.63, 4.37], [-0.0, 1.456, 4.367], [2.518, 1.451, 4.368], [5.035, 1.452, 4.369], [-1.256, 3.631, 4.368], [2.519, 5.814, 5.915], [-2.517, 5.813, 5.915], [1.258, 3.633, 5.912], [3.777, 3.635, 5.916], [0.001, 5.816, 5.914], [2.518, 1.453, 5.912], [0.002, 1.456, 5.909], [5.036, 1.452, 5.913], [-1.255, 3.632, 5.911], [1.264, 2.178, 6.422], [2.512, 4.358, 6.422], [0.001, 4.367, 6.421], [5.037, -0.0, 6.428], [-3.775, 6.55, 6.419], [3.777, 2.18, 6.426], [2.517, -0.0, 6.428], [-1.263, 2.177, 6.422], [-2.509, 4.356, 6.421], [2.516, -0.002, 7.99], [1.261, 6.54, 7.99], [3.776, 2.184, 7.989], [1.232, 2.195, 7.992], [-0.001, 4.33, 7.992], [2.538, 4.374, 7.99], [-3.776, 6.516, 7.987], [-2.539, 4.372, 7.989], [-1.232, 2.193, 7.993], [1.249, 0.732, 8.453], [2.508, 2.913, 8.453], [5.045, 2.912, 8.453], [6.305, 0.729, 8.455], [1.258, 5.077, 8.454], [-1.26, 5.076, 8.454], [3.776, 5.088, 8.45], [-0.0, 2.907, 8.478], [3.777, 0.728, 8.479], [3.778, 0.734, 9.866], [1.26, 0.73, 9.876], [2.517, 2.906, 9.875], [-1.261, 5.086, 9.876], [1.265, 5.084, 9.876], [6.297, 0.726, 9.877], [5.037, 2.907, 9.875], [3.772, 5.086, 11.321], [-0.004, 2.904, 11.6], [1.891, 3.989, 11.878], [-1.896, 3.995, 11.883], [0.001, 0.721, 11.877], [1.949, 1.769, 14.091], [0.01, 5.152, 14.091], [5.605, 1.76, 14.09], [3.791, 5.067, 14.288], [3.738, 0.738, 15.343], [-0.038, 0.786, 15.293], [1.808, 3.982, 15.292], [-1.86, 3.97, 15.296], [3.75, 5.09, 17.387], [5.632, 1.821, 17.393], [-0.03, 5.097, 17.392], [1.844, 1.831, 17.386], [1.856, 6.184, 19.486], [3.729, 2.921, 19.482], [-1.935, 6.193, 19.481], [-0.051, 2.924, 19.51], [3.739, 0.735, 20.525], [1.85, 4.008, 20.552], [-0.039, 0.735, 20.551], [-1.945, 4.017, 20.549], [1.846, 1.827, 22.64], [-0.058, 5.105, 22.632], [5.609, 1.838, 22.632], [3.717, 5.109, 22.663]]}}], "notes_on_the_results": {"notes": ["in cells 1, 2 and 3 some or most of the terminating atoms have left the carbon, so the face is no longer as it's named", "in cells 2 and 3 the relaxation counts as settled only because its last two steps gained under 0.03 eV, so its energy could fall further", "the search could add or remove atoms at the chemical potentials given, as if from a reservoir, and the interface energy includes what that gained; had the two crystals been their only source, with pure elements left over, the same cells would give −6.65 J/m², or less if those elements reacted in turn"]}, "run_times": ["structure search with the learned potential PET-MAD, 3 runs (168 to 236 atoms): 1,531 to 1,858 s each on 16 vCPUs (AMD EPYC).", "r²SCAN relaxation in our DFT code, 3 runs (168 to 236 atoms): 400 to 1,148 s each on 16 vCPUs (Intel Xeon).", "r²SCAN single point in our DFT code (236 atoms): 870 s on 16 vCPUs (Intel Xeon).", "r²SCAN relaxation of a contact's cell in our DFT code, 3 runs (168 atoms): 173 to 665 s each on 16 vCPUs (AMD EPYC, Intel Xeon).", "r²SCAN single point of a contact's cell in our DFT code, 2 runs (168 atoms): 115 to 125 s each on 16 vCPUs (AMD EPYC).", "r²SCAN single point of the bulk semiconductor in our DFT code (2 atoms): 3 s on 16 vCPUs (AMD EPYC).", "r²SCAN single points of the bulk references in our DFT code, 5 runs (1 to 6 atoms): 3 to 23 s each on 8 vCPUs (AMD EPYC, Intel Xeon)."]}